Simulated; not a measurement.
{"formula": "BaMnO3", "space_group": "P6_3/mmc", "property": "quasiparticle band gap", "method": {"name": "G₀W₀ from r²SCAN, without phonons or spin–orbit coupling, but for the values that name the coupling", "program": "VASP 6.6.1", "known_error": "In our tests on 16 magnetic insulators of 3d metals, G₀W₀ from r²SCAN missed the measured gap, mostly an optical one, by 0.35 eV on average and by 1.1 at worst, and was usually too narrow."}, "notes": ["The d orbitals of Mn are filled as in the ground state, but neither r²SCAN nor G₀W₀ has a U.", "Whether the gap is direct is judged in the zone of the magnetic cell, which is twice as large as the crystal's primitive cell and folds its bands.", "Excitations within a partly filled d shell can absorb light far below this gap.", "VASP gives the quasiparticle levels, in the ground state's magnetic order, and our own scripts extrapolate them in k-points and basis and interpolate them between k-points.", "The remaining notes are on the crystal's structure and ground state.", "r²SCAN+U can choose the wrong magnetic order, or give one to a crystal that really has none."], "structure": {"cell": {"a": 5.715, "c": 4.842}, "sites": [["Ba", "2c", "1/3", "2/3", 0.25], ["Mn", "2a", 0, 0, 0], ["O", "6h", 0.8517, 0.7034, 0.25]], "relaxed_in": "r²SCAN+U (U = 1.7 eV on Mn)", "starting_structure": "a measured one from the Crystallography Open Database"}, "values": {"band_gap_eV": 3.94, "gap_type": "indirect", "least_direct_gap_eV": 4.15, "numerical_error_eV": 0.2, "band_gap_with_spin_orbit_eV": 3.93, "band_gap_in_r²SCAN_eV": 2.68, "quasiparticle_weight_at_valence_top": 0.72, "quasiparticle_weight_at_conduction_bottom": 0.72}, "ground_state": {"method": "r²SCAN+U", "program": "our DFT code", "energy_above_hull_meV_per_atom": 0, "band_gap_eV": 2.75, "magnetic_order": "antiferromagnetic"}, "notes_on_the_results": {"notes": ["In r²SCAN+U the valence-band top lies elsewhere.", "By their charge within the atoms' spheres, at the nearest k-points that were calculated, the states at the top are 43% O p and 42% Mn d, and those at the bottom 67% Mn d and 13% O p. In these runs r²SCAN's own gap is 2.68 eV, and these two states lie 2.72 eV apart in it. The electrons' permittivity ε∞, in the RPA on r²SCAN's orbitals, is 4.3 on the finest mesh. The quasiparticles' weights Z are 0.72 at the top and 0.72 at the bottom.", "Convergence: meshes of 8 and 12 k-points, with the screening and the empty bands cut off at 100 eV, put the two edge states 4.12 eV apart. Extrapolating the mesh changes that by −0.03 eV, and extrapolating the basis by −0.16 eV. These steps are numerical, and only their sum is G₀W₀'s gap. The basis's effect was found on a coarse mesh, in the chemical cell with parallel spins, with cutoffs of up to 390 eV, and carried to these states by a fit on their orbitals. The gap's numerical error is about ±0.20 eV, mostly from the basis.", "With spin–orbit coupling and the spins along c, the gap is 3.93 eV. The shifts are those of like states in PBEsol+U, at the edges' k-points and others near them in energy. They are found in a fixed potential, so any reordering of the d orbitals is left out. Self-consistent r²SCAN+U was tried first, but didn't finish, or didn't reach this state or find its like levels."]}, "run_times": {"this_property": ["Our DFT code, r²SCAN+U single point with band energies (20 atoms, 144 k-points, bands at 4 k-points, spin-polarised): 22 s on 16 vCPUs (AMD EPYC)."]}}